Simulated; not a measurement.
{"formula": "Li4Y3NpSe8", "space_group": "R-3m", "property": "electric field gradients and quadrupole couplings", "method": {"name": "r²SCAN", "program": "dft", "known_error": "In our tests on 74 crystals, none a known magnet or with a U, 83 quadrupole couplings lay typically 10% from the measured ones, but small ones can be far off, and in four salts with nearly degenerate d orbitals Fe's Mössbauer splittings were mostly 1.6 to 3 times too large."}, "notes": ["The gradients are for atoms at rest. Vzz is the tensor's principal value of largest size. A coupling is the size of eQVzz/h, for the isotope's tabulated quadrupole moment Q (Stone, IAEA, INDC(NDS)-0833, 2021). A site's number counts its element's sites in the structure's order.", "Spin–orbit coupling is left out, which can move the gradients at and beside Np. In our tests it moved some heavy elements' by next to nothing, and Bi's in Bi₂Se₃ by over half.", "The remaining notes are on the crystal's structure and ground state.", "A partly filled 5f shell has several states in r²SCAN, and a calculation can end in one that is up to 0.1 eV per atom above the lowest, with another gap and another ranking of the magnetic orders.", "The ground state's moments on neptunium are the spins alone, without the orbital moments that spin–orbit coupling brings. The real moments on neptunium, and their order, may be quite different, or they may vanish.", "r²SCAN puts the filled 5f levels of neptunium too high and the empty ones too low, so the real gap may be much wider than r²SCAN's.", "With spin–orbit coupling a gap in r²SCAN is usually too narrow, so it needn't be nearer the real one than the gap without.", "r²SCAN can choose the wrong magnetic order, or give one to a crystal that really has none."], "caution": "The crystal's structure or ground state is in some doubt; see the notes after the results.", "structure": {"cell": {"a": 8.195, "c": 19.463}, "sites": [["Li", "3a", 0, 0, 0], ["Li", "9e", 0.5, 0, 0], ["Y", "9d", 0.5, 0, 0.5], ["Np", "3b", 0, 0, 0.5], ["Se", "6c", 0, 0, 0.2504], ["Se", "18h", 0.1635, 0.8365, 0.0822]], "relaxed_in": "r²SCAN", "starting_structure": "a calculated one from the Alexandria database"}, "values": {"sites": {"Li1": {"Vzz_1e21_V_per_m2": 0.009, "asymmetry": 0.57, "Vzz_axis": "along c", "isotope": "7Li", "quadrupole_coupling_size_MHz": 0.0092, "highest_NQR_line_MHz": 0.0048}, "Li2": {"Vzz_1e21_V_per_m2": 0.017, "asymmetry": 0.04, "Vzz_axis": "at 68° to its shortest bond (to Se)", "isotope": "7Li", "quadrupole_coupling_size_MHz": 0.017, "highest_NQR_line_MHz": 0.008}, "Y": {"Vzz_1e21_V_per_m2": 0.78, "asymmetry": 0.24}, "Np": {"Vzz_1e21_V_per_m2": null}, "Se1": {"Vzz_1e21_V_per_m2": -0.97, "asymmetry": 0.02}, "Se2": {"Vzz_1e21_V_per_m2": -2.76, "asymmetry": 0.57}}}, "ground_state": {"method": "r²SCAN", "program": "dft", "energy_above_hull_meV_per_atom": 6, "magnetic_order": "antiferromagnetic"}, "notes_on_the_results": {"notes": ["In 10²¹ V/m², Vzz comes out as +6.6 (asymmetry 0.45) at Np. That isn't given as a value, since the f shell may be partly filled, and this calculation can't be relied on for which of its orbitals are filled.", "The gradients are those of the magnetic state, whose order, uneven filling of the orbitals or slight distortion can give a site a gradient or an asymmetry that the structure's symmetry forbids. Where it makes a site's atoms differ, the largest is given. Vzz runs from −2.76 to −2.07 at Se2. An NQR line leaves out the hyperfine field of that order, which would split it.", "The remaining notes are on the crystal's structure and ground state.", "The ground state's band edges weren't searched for again with spin–orbit coupling, so its gap with that may be too wide."]}, "run_times": {"this_property": ["r²SCAN single point with electric field gradients (32 atoms, 64 k-points, spin-polarised): 9.7 min on 32 vCPUs (Intel Xeon)."]}}